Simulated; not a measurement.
{"material": "amorphous SiO₂/largely crystalline HfO₂ with an oxide layer of 50% Tm and 50% Zr", "family": "dipole layers between amorphous silica and largely crystalline hafnia", "design": {"dopant": "Tm", "codopant": "Zr", "share": 50}, "added_cations_1e14_per_cm2": {"Tm": 3.63, "Zr": 3.63}, "method": "Learned potentials made this structure. NEP89 quenched the two films, and PET-MAD relaxed them, and then, with every mass set to 25 u, melted the middle of the stack at 5000 K, held it at 3200 K for 4.5 ps, cooled it to 1400 K in 9 ps and then to 100 K, and relaxed it. r²SCAN in our DFT code at 500 eV (PAW, Γ point, dipole correction) then relaxed it for up to 12 steps, towards 0.12 eV/Å. Atoms tagged 0 stayed where the potentials put them, and those tagged 2 moved as one body. The undoped stacks' and crystalline oxides' values were calculated beforehand in our DFT code, with the same PAW files. A threshold shift is the vacuum step of a blank, which is the same stack with a layer of HfO₂, less this stack's. The learned potential is poor for open 4f shells, so it melted Lu in place of Tm, and only the DFT relaxation tells the two apart. There Tm is trivalent, with its 4f electrons held in the core, so their levels are left out of the gap.", "check_against_measurements": "This method missed its check: for six elements, differences between mean shifts were 0.32 V off, where 0.25 was allowed and predicting no change gives 0.44. That supports a large change's direction, and not its size. The other quantities are unchecked. No measured shift was compared for Tm. No measured shift was compared for Zr.", "limits": "There is no silicon channel, gate metal or fixed charge, and the layer was put at the interface by hand. The potentials have no explicit long-range electrostatics. PET-MAD's energies favour large dipoles more than r²SCAN's do, so it probably exaggerates differences between layers. The slab's free faces can set its gap. The melt's height is fixed by an assumed volume for each oxide, which the added thickness mostly repeats.", "note": "This is one small glass. Its step scatters from glass to glass by 0.6 to 1.2 V, depending on the layer, so only the mean of many is a prediction. A state's shares are as our DFT code divides it among the atoms, and another division would give other shares.", "caution": "Some of these results are doubtful; see the notes after them.", "zero_of_the_shifts": "The blank only adds HfO₂ to HfO₂, which should shift nothing, yet its vacuum step lies 0.26 ± 0.05 V from that of the stack with no layer, for an unknown cause. So the zero of these shifts is unsure by about that much, and those from the blank were mostly more negative than the measured ones. This layer's mean shift is negative from the blank and positive from the stack with no layer, so the calculation doesn't show which way it moves a threshold.", "threshold_shift_of_all_cells_V": {"mean": -0.135, "standard_error": 0.071, "cells": 128, "mean_from_the_stack_with_no_layer": 0.13}, "r2SCAN": {"vacuum_step_hafnia_less_silica_eV": -1.317, "slab_gap_eV": 3.953, "highest_filled_state_shares": {"O": 0.95, "Si": 0.01, "Hf": 0.01, "Zr": 0.02, "Tm": 0.01}, "lowest_empty_state_shares": {"O": 0.4, "Si": 0.0, "Hf": 0.6, "Zr": 0.0, "Tm": 0.0}, "threshold_shift_V": -0.538, "largest_force_left_eV_per_angstrom": 0.092, "dopants": {"Tm": {"effective_coordination_number": 6.13, "oxygen_bond_angstrom": 2.274, "share_of_its_oxygens_on_Si": 0.27, "share_of_its_oxygens_on_Hf": 0.82}, "Zr": {"effective_coordination_number": 5.34, "oxygen_bond_angstrom": 2.08, "share_of_its_oxygens_on_Si": 0.24, "share_of_its_oxygens_on_Hf": 0.76}}, "Si_O_Si_bridges": 41, "oxygens_on_one_Si": 13, "O_O_bonds": 0}, "structure_from_the_learned_potentials": {"cell_angstrom": [10.5, 10.5, 29.0], "elements": "O O O O O O O O O O Si O O Si O Si O Si Si Si O O Si O Si Si O O O O O O O O O Si Si Si Si O O O O Si Si Si Si O O O O O O Si O Si Si Si O Si Si O O O Si O O O O O O O Hf O O Hf O O O Hf Hf O Hf O Hf Hf Hf Hf O Hf O O Hf O O O Hf Hf Hf O O O O O O O O O O O O Hf Hf O Hf Hf O O O Hf O O Hf O O O O O Hf O O O O O O Hf O O Hf O O O O Hf O O O O O Zr O Tm O Zr O O Tm Tm Zr O O O Tm O Zr O", "tags": "0000001010011001100101110011100000010111111100110101001010111010101111111112112222111122112121221122222111122212112212111111212121221221221122221111111111111111111111", "positions_angstrom": [[5.554, 1.892, 6.108], [6.562, 4.452, 5.599], [10.26, 9.547, 7.545], [0.335, 1.472, 8.664], [4.855, 10.169, 7.472], [3.696, 0.195, 5.131], [2.449, 2.145, 12.105], [0.95, 10.071, 5.218], [2.932, 9.736, 12.916], [6.982, 8.707, 7.573], [5.445, 3.518, 6.402], [3.001, 7.241, 14.019], [7.365, 1.175, 11.047], [2.313, 3.588, 6.035], [0.058, 5.784, 7.81], [3.568, 7.348, 9.62], [7.967, 5.094, 15.529], [0.138, 5.9, 6.196], [1.889, 1.726, 8.267], [4.216, 6.613, 14.843], [4.656, 7.613, 8.377], [4.176, 5.972, 10.238], [4.195, 9.524, 11.896], [9.787, 0.806, 12.019], [2.177, 0.62, 5.592], [10.296, 10.442, 8.874], [7.338, 2.535, 15.845], [4.424, 0.612, 11.399], [8.086, 2.355, 13.328], [8.821, 9.131, 5.514], [3.919, 3.954, 5.944], [5.776, 3.847, 7.992], [0.394, 7.495, 5.846], [2.238, 0.575, 7.2], [6.264, 9.827, 5.332], [7.59, 10.26, 10.245], [7.304, 8.705, 5.96], [3.532, 1.83, 10.879], [0.936, 5.777, 9.241], [2.005, 4.596, 9.714], [8.662, 0.147, 9.084], [7.137, 4.817, 10.282], [1.997, 7.066, 9.19], [3.367, 4.649, 10.639], [7.601, 5.665, 6.042], [6.919, 4.729, 8.796], [8.594, 1.918, 11.828], [5.476, 9.015, 12.671], [7.612, 5.646, 7.664], [2.967, 4.728, 12.212], [9.173, 5.46, 5.595], [0.365, 9.725, 10.202], [2.057, 3.175, 7.583], [10.387, 9.056, 6.002], [10.279, 5.641, 10.374], [5.102, 0.3, 5.988], [9.712, 4.708, 11.616], [5.566, 8.991, 8.338], [3.678, 8.602, 10.624], [9.961, 9.713, 11.594], [8.104, 1.568, 14.74], [7.103, 7.134, 5.505], [8.856, 5.596, 12.64], [1.957, 2.213, 5.169], [1.946, 3.611, 12.796], [1.336, 4.87, 5.685], [6.172, 9.612, 9.735], [0.482, 4.116, 12.477], [4.212, 3.264, 10.511], [9.084, 3.276, 11.105], [2.789, 1.4, 9.534], [8.419, 9.246, 11.232], [0.573, 0.429, 16.258], [9.853, 9.642, 17.512], [8.223, 6.662, 20.269], [1.226, 7.278, 22.336], [2.943, 7.388, 18.188], [10.178, 1.693, 17.971], [8.225, 5.912, 23.812], [9.976, 4.612, 23.441], [4.728, 2.028, 22.339], [4.728, 5.909, 23.808], [10.048, 5.897, 19.743], [4.776, 1.753, 20.266], [0.943, 3.171, 18.713], [1.43, 8.47, 14.15], [6.474, 9.861, 23.438], [6.478, 4.616, 23.439], [4.732, 2.294, 14.507], [6.48, 0.374, 19.707], [6.474, 8.389, 22.046], [1.35, 4.704, 19.931], [1.225, 2.027, 22.34], [2.363, 1.443, 16.147], [1.224, 8.718, 23.861], [8.224, 0.659, 23.816], [6.404, 5.882, 19.761], [8.115, 8.483, 17.482], [9.974, 9.863, 23.439], [2.976, 3.138, 22.055], [9.976, 3.139, 22.053], [8.222, 8.718, 23.858], [4.729, 3.469, 23.866], [1.525, 8.994, 16.24], [7.986, 8.083, 15.483], [4.775, 7.195, 20.041], [6.699, 4.241, 18.662], [4.722, 0.659, 23.811], [9.976, 8.388, 22.049], [2.976, 8.39, 22.049], [6.307, 9.533, 17.106], [8.225, 7.277, 22.334], [3.035, 5.872, 19.665], [1.478, 9.891, 19.099], [4.725, 7.277, 22.334], [2.977, 4.612, 23.441], [1.17, 0.063, 14.376], [1.226, 5.908, 23.809], [8.133, 1.68, 20.055], [4.832, 3.266, 18.799], [7.946, 9.572, 19.345], [1.184, 7.184, 20.119], [4.86, 8.225, 17.982], [6.582, 7.149, 18.143], [8.226, 3.47, 23.866], [9.818, 7.121, 18.105], [9.973, 5.86, 21.854], [4.948, 3.123, 16.758], [8.226, 2.026, 22.341], [1.147, 3.949, 16.938], [1.225, 3.466, 23.869], [2.968, 0.611, 21.855], [4.555, 9.905, 19.173], [2.976, 5.862, 21.855], [9.971, 0.61, 21.856], [2.949, 0.643, 19.746], [4.725, 8.717, 23.862], [6.473, 0.611, 21.855], [5.599, 1.201, 16.061], [3.456, 4.686, 18.093], [1.222, 0.658, 23.813], [6.477, 5.861, 21.851], [6.478, 3.14, 22.052], [2.974, 9.864, 23.439], [0.11, 8.715, 12.64], [0.176, 7.018, 14.817], [4.586, 7.693, 16.047], [9.516, 1.2, 15.333], [2.128, 3.158, 14.307], [3.029, 0.981, 14.165], [7.024, 0.348, 14.771], [8.176, 2.849, 17.97], [1.162, 1.715, 20.267], [1.074, 8.226, 18.021], [4.381, 10.335, 15.244], [3.935, 5.104, 15.356], [6.034, 8.841, 14.675], [9.876, 0.295, 19.6], [8.844, 6.441, 14.475], [2.936, 2.212, 18.504], [9.576, 4.152, 18.918], [6.291, 1.567, 18.121], [6.028, 4.304, 15.051], [5.715, 6.414, 14.202], [2.905, 3.541, 16.217], [4.71, 4.676, 20.234]]}, "structure_after_r2SCAN": {"cell_angstrom": [10.5, 10.5, 29.0], "elements": "O O O O O O O O O O Si O O Si O Si O Si Si Si O O Si O Si Si O O O O O O O O O Si Si Si Si O O O O Si Si Si Si O O O O O O Si O Si Si Si O Si Si O O O Si O O O O O O O Hf O O Hf O O O Hf Hf O Hf O Hf Hf Hf Hf O Hf O O Hf O O O Hf Hf Hf O O O O O O O O O O O O Hf Hf O Hf Hf O O O Hf O O Hf O O O O O Hf O O O O O O Hf O O Hf O O O O Hf O O O O O Zr O Tm O Zr O O Tm Tm Zr O O O Tm O Zr O", "tags": "0000001010011001100101110011100000010111111100110101001010111010101111111112112222111122112121221122222111122212112212111111212121221221221122221111111111111111111111", "positions_angstrom": [[5.554, 1.892, 6.108], [6.562, 4.452, 5.599], [10.26, 9.547, 7.545], [0.335, 1.472, 8.664], [4.855, 10.169, 7.472], [3.696, 0.195, 5.131], [2.394, 2.163, 12.079], [0.95, 10.071, 5.218], [2.838, 9.762, 12.89], [6.982, 8.707, 7.573], [5.445, 3.518, 6.402], [2.894, 7.257, 14.001], [7.33, 1.196, 11.004], [2.313, 3.588, 6.035], [0.058, 5.784, 7.81], [3.551, 7.366, 9.612], [7.822, 5.067, 15.513], [0.138, 5.9, 6.196], [1.889, 1.726, 8.267], [4.091, 6.601, 14.827], [4.656, 7.613, 8.377], [4.142, 6.001, 10.27], [4.112, 9.548, 11.885], [9.737, 0.823, 12.001], [2.177, 0.62, 5.592], [10.296, 10.442, 8.874], [7.209, 2.518, 15.802], [4.384, 0.632, 11.413], [7.99, 2.345, 13.296], [8.821, 9.131, 5.514], [3.919, 3.954, 5.944], [5.776, 3.847, 7.992], [0.394, 7.495, 5.846], [2.238, 0.575, 7.2], [6.264, 9.827, 5.332], [7.571, 10.278, 10.218], [7.304, 8.705, 5.96], [3.508, 1.855, 10.88], [0.919, 5.788, 9.245], [1.983, 4.606, 9.728], [8.66, 0.16, 9.069], [7.108, 4.853, 10.284], [1.984, 7.07, 9.175], [3.34, 4.672, 10.656], [7.601, 5.665, 6.042], [6.919, 4.729, 8.796], [8.544, 1.934, 11.807], [5.383, 9.016, 12.656], [7.612, 5.646, 7.664], [2.931, 4.73, 12.23], [9.173, 5.46, 5.595], [0.346, 9.728, 10.209], [2.057, 3.175, 7.583], [10.387, 9.056, 6.002], [10.252, 5.659, 10.371], [5.102, 0.3, 5.988], [9.666, 4.73, 11.607], [5.566, 8.991, 8.338], [3.624, 8.641, 10.592], [9.915, 9.73, 11.582], [7.976, 1.545, 14.701], [7.103, 7.134, 5.505], [8.807, 5.609, 12.639], [1.957, 2.213, 5.169], [1.889, 3.617, 12.782], [1.336, 4.87, 5.685], [6.156, 9.629, 9.722], [0.434, 4.141, 12.47], [4.194, 3.289, 10.534], [9.048, 3.293, 11.098], [2.796, 1.409, 9.526], [8.384, 9.26, 11.205], [0.457, 0.46, 16.236], [9.689, 9.694, 17.519], [8.034, 6.754, 20.244], [1.03, 7.361, 22.304], [2.767, 7.483, 18.185], [9.985, 1.771, 17.93], [8.03, 5.995, 23.78], [9.781, 4.696, 23.409], [4.533, 2.112, 22.307], [4.533, 5.992, 23.776], [9.853, 5.976, 19.718], [4.593, 1.853, 20.231], [0.737, 3.248, 18.687], [1.321, 8.476, 14.162], [6.279, 9.945, 23.406], [6.283, 4.699, 23.407], [4.669, 2.25, 14.437], [6.305, 0.469, 19.692], [6.279, 8.472, 22.014], [1.179, 4.811, 19.859], [1.03, 2.11, 22.309], [2.229, 1.475, 16.141], [1.029, 8.801, 23.83], [8.028, 0.743, 23.784], [6.223, 5.967, 19.73], [7.958, 8.535, 17.462], [9.778, 9.946, 23.407], [2.781, 3.222, 22.023], [9.781, 3.222, 22.021], [8.027, 8.802, 23.826], [4.534, 3.552, 23.834], [1.358, 9.023, 16.236], [7.862, 8.069, 15.49], [4.599, 7.285, 20.014], [6.526, 4.328, 18.633], [4.527, 0.743, 23.779], [9.781, 8.472, 22.017], [2.78, 8.473, 22.017], [6.144, 9.587, 17.042], [8.03, 7.36, 22.302], [2.87, 5.947, 19.618], [1.319, 10.01, 19.03], [4.53, 7.361, 22.303], [2.782, 4.696, 23.409], [1.069, 0.075, 14.369], [1.031, 5.991, 23.778], [7.946, 1.768, 20.029], [4.675, 3.356, 18.751], [7.752, 9.663, 19.315], [0.969, 7.286, 20.088], [4.685, 8.304, 17.959], [6.412, 7.242, 18.136], [8.031, 3.553, 23.834], [9.621, 7.179, 18.074], [9.778, 5.943, 21.822], [4.793, 3.134, 16.702], [8.031, 2.11, 22.309], [0.984, 4.02, 16.914], [1.03, 3.55, 23.837], [2.773, 0.694, 21.823], [4.376, 10.015, 19.115], [2.78, 5.945, 21.823], [9.776, 0.694, 21.824], [2.772, 0.753, 19.703], [4.53, 8.8, 23.83], [6.278, 0.694, 21.823], [5.478, 1.189, 16.044], [3.338, 4.794, 18.028], [1.027, 0.742, 23.781], [6.282, 5.944, 21.82], [6.283, 3.223, 22.02], [2.779, 9.948, 23.408], [0.031, 8.728, 12.642], [0.068, 7.025, 14.834], [4.448, 7.663, 16.05], [9.388, 1.174, 15.29], [2.041, 3.139, 14.29], [2.929, 0.99, 14.148], [6.9, 0.328, 14.732], [8.0, 2.935, 17.916], [0.971, 1.806, 20.236], [0.886, 8.292, 18.03], [4.232, 10.331, 15.258], [3.792, 5.08, 15.279], [5.907, 8.818, 14.669], [9.684, 0.373, 19.565], [8.743, 6.421, 14.491], [2.753, 2.335, 18.472], [9.389, 4.225, 18.914], [6.136, 1.636, 18.093], [5.879, 4.255, 14.943], [5.592, 6.425, 14.195], [2.738, 3.574, 16.224], [4.522, 4.756, 20.203]]}, "notes_on_the_results": {"known_limit": "Where our DFT code holds a lanthanide's 4f shell in the core, it uses pslibrary's PAW files with an added f projector. That projector was set by agreement with VASP, so a repeat in VASP isn't wholly independent. "}, "run_times": ["melt and quench of 2 cells with the learned potential PET-MAD, 64 runs (166 atoms): 2,627 to 6,850 s each on 4 vCPUs (AMD EPYC, Intel Xeon).", "r²SCAN relaxation in our DFT code, 128 runs (166 atoms): 137 to 1,995 s each on 16 vCPUs (AMD EPYC, Intel Xeon).", "HSE06 single point in our DFT code, 4 runs (166 atoms): 693 to 1,357 s each on 16 vCPUs (AMD EPYC, Intel Xeon)."]}